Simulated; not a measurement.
{"material": "amorphous SiO₂/largely crystalline HfO₂ with an oxide layer of 50% Sm and 50% Sr", "family": "dipole layers between amorphous silica and largely crystalline hafnia", "design": {"dopant": "Sm", "codopant": "Sr", "share": 50}, "added_cations_1e14_per_cm2": {"Sm": 3.63, "Sr": 3.63}, "method": "Learned potentials made this structure. NEP89 quenched the two films, and PET-MAD relaxed them, and then, with every mass set to 25 u, melted the middle of the stack at 5000 K, held it at 3200 K for 4.5 ps, cooled it to 1400 K in 9 ps and then to 100 K, and relaxed it. r²SCAN in our DFT code at 500 eV (PAW, Γ point, dipole correction) then relaxed it for up to 12 steps, towards 0.12 eV/Å. Atoms tagged 0 stayed where the potentials put them, and those tagged 2 moved as one body. The undoped stacks' and crystalline oxides' values were calculated beforehand in our DFT code, with the same PAW files. A threshold shift is the vacuum step of a blank, which is the same stack with a layer of HfO₂, less this stack's. The learned potential is poor for open 4f shells, so it melted Y in place of Sm, and only the DFT relaxation tells the two apart. There Sm is trivalent, with its 4f electrons held in the core, so their levels are left out of the gap.", "check_against_measurements": "This method missed its check: for six elements, differences between mean shifts were 0.32 V off, where 0.25 was allowed and predicting no change gives 0.44. That supports a large change's direction, and not its size. The other quantities are unchecked. No measured shift was compared for Sm. Measured with Sr alone, in other stacks: the most negative of five caps of unknown dose (Kirsch et al., Applied Physics Letters, 2008), whose shifts were 0.25 to 0.6 V in size (Sivasubramani et al., VLSI Symposium 2007).", "limits": "There is no silicon channel, gate metal or fixed charge, and the layer was put at the interface by hand. The potentials have no explicit long-range electrostatics. PET-MAD's energies favour large dipoles more than r²SCAN's do, so it probably exaggerates differences between layers. The slab's free faces can set its gap. The melt's height is fixed by an assumed volume for each oxide, which the added thickness mostly repeats.", "note": "This is one small glass. Its step scatters from glass to glass by 0.6 to 1.2 V, depending on the layer, so only the mean of many is a prediction. A state's shares are as our DFT code divides it among the atoms, and another division would give other shares.", "caution": "Some of these results are doubtful; see the notes after them.", "zero_of_the_shifts": "The blank only adds HfO₂ to HfO₂, which should shift nothing, yet its vacuum step lies 0.26 ± 0.05 V from that of the stack with no layer, for an unknown cause. So the zero of these shifts is unsure by about that much, and those from the blank were mostly more negative than the measured ones.", "threshold_shift_of_all_cells_V": {"mean": -0.923, "standard_error": 0.067, "cells": 128, "mean_from_the_stack_with_no_layer": -0.659}, "r2SCAN": {"vacuum_step_hafnia_less_silica_eV": -1.116, "slab_gap_eV": 4.095, "highest_filled_state_shares": {"O": 0.93, "Si": 0.01, "Hf": 0.03, "Sr": 0.01, "Sm": 0.02}, "lowest_empty_state_shares": {"O": 0.39, "Si": 0.0, "Hf": 0.61, "Sr": 0.0, "Sm": 0.0}, "threshold_shift_V": -0.675, "largest_force_left_eV_per_angstrom": 0.057, "dopants": {"Sm": {"effective_coordination_number": 4.62, "oxygen_bond_angstrom": 2.273, "share_of_its_oxygens_on_Si": 0.65, "share_of_its_oxygens_on_Hf": 0.41}, "Sr": {"effective_coordination_number": 4.94, "oxygen_bond_angstrom": 2.539, "share_of_its_oxygens_on_Si": 0.38, "share_of_its_oxygens_on_Hf": 0.62}}, "Si_O_Si_bridges": 41, "oxygens_on_one_Si": 14, "O_O_bonds": 0}, "structure_from_the_learned_potentials": {"cell_angstrom": [10.5, 10.5, 29.0], "elements": "O O Si O Si O Si O O O O Si O Si O O Si O O O O O O Si O O O O Si O O O Si Si Si O O Si O O Si O Si O O Si Si O O Si O Si Si O Si Si O O O O O O O O O O O Si O O Si Si Hf O O Hf O Hf Hf O O O O O O Hf O Hf O O O O O Hf Hf O Hf Hf O O Hf Hf O O Hf Hf Hf O O Hf O Hf O O O O O O Hf Hf O O O Hf O Hf O O O O O O O O O O O O Hf O O O Hf Hf Sr O O O Sm Sr O O O Sm O O Sm Sr O O Sm Sr", "tags": "111000110001001010101111110011110111101001001100010100001011100110110101222222112212222211212222122111211211212111222212121211211121111121121121111111111111111111", "positions_angstrom": [[7.012, 3.19, 10.597], [3.564, 5.699, 10.001], [1.142, 7.35, 11.311], [10.055, 2.446, 9.032], [4.059, 4.326, 6.082], [10.076, 6.903, 7.873], [4.843, 6.644, 10.523], [8.301, 1.935, 12.44], [9.13, 8.247, 5.995], [6.52, 6.773, 7.836], [8.006, 0.011, 5.927], [4.278, 0.844, 12.048], [5.602, 4.932, 6.016], [1.937, 6.441, 5.774], [1.513, 7.46, 9.743], [5.473, 0.71, 6.664], [7.761, 9.739, 14.443], [7.048, 4.171, 8.068], [7.911, 6.49, 12.294], [9.766, 10.467, 7.78], [8.87, 0.449, 10.31], [5.351, 7.942, 9.713], [3.791, 3.139, 9.808], [3.261, 1.576, 9.521], [8.579, 5.343, 10.021], [10.043, 7.458, 11.327], [3.003, 5.303, 5.236], [2.064, 6.485, 7.399], [8.824, 0.436, 11.972], [10.298, 0.201, 12.556], [1.531, 4.167, 9.374], [6.008, 5.524, 10.349], [3.913, 1.186, 6.508], [8.636, 6.745, 10.925], [7.181, 4.534, 9.729], [4.213, 9.839, 12.659], [0.019, 5.882, 14.84], [9.46, 9.825, 6.29], [6.626, 3.865, 13.231], [7.665, 1.368, 8.121], [1.809, 9.397, 6.031], [8.0, 7.861, 9.907], [6.841, 5.403, 7.013], [6.835, 9.361, 8.04], [7.792, 9.917, 12.789], [0.722, 4.465, 15.035], [6.793, 7.977, 8.895], [0.389, 10.054, 5.506], [3.007, 0.001, 5.798], [3.44, 8.403, 12.753], [3.948, 2.685, 5.789], [3.109, 4.452, 9.071], [1.074, 7.456, 8.234], [0.328, 6.162, 5.469], [9.141, 1.09, 8.796], [9.542, 6.713, 6.347], [4.165, 0.621, 10.411], [3.537, 4.511, 7.562], [5.697, 1.578, 12.282], [3.138, 8.079, 14.291], [1.9, 3.972, 14.031], [3.166, 1.264, 7.954], [1.465, 8.93, 7.594], [10.249, 3.088, 15.013], [4.29, 7.191, 11.958], [2.218, 7.992, 5.269], [0.635, 3.185, 11.582], [6.883, 2.691, 12.162], [8.254, 5.712, 6.233], [1.724, 1.534, 9.982], [6.946, 0.243, 7.17], [0.756, 2.837, 10.017], [9.985, 8.646, 23.327], [2.981, 2.149, 21.758], [8.23, 4.553, 23.754], [8.234, 0.739, 22.239], [9.979, 2.151, 21.755], [4.732, 0.739, 22.242], [4.796, 5.212, 18.283], [3.024, 9.231, 17.884], [2.982, 7.397, 21.742], [1.233, 9.791, 23.759], [3.007, 6.515, 18.115], [8.236, 9.795, 23.76], [9.983, 4.869, 21.939], [6.484, 8.648, 23.331], [6.482, 10.124, 21.95], [1.235, 5.984, 22.222], [4.488, 5.162, 16.342], [0.95, 3.359, 19.32], [4.73, 9.794, 23.764], [1.346, 8.702, 19.932], [9.988, 7.397, 21.739], [2.984, 3.402, 23.34], [6.482, 3.405, 23.335], [8.231, 2.109, 23.711], [2.816, 2.237, 19.634], [9.981, 3.403, 23.337], [9.984, 10.123, 21.943], [8.722, 8.438, 14.852], [5.873, 4.48, 15.084], [8.178, 4.849, 18.328], [4.734, 2.107, 23.715], [9.339, 3.135, 17.647], [6.619, 7.602, 19.704], [1.233, 0.738, 22.237], [9.789, 2.16, 19.589], [10.011, 5.885, 18.16], [1.233, 7.348, 23.698], [10.056, 7.5, 19.518], [1.233, 4.547, 23.755], [1.474, 5.119, 18.45], [3.306, 4.026, 18.931], [6.874, 1.187, 17.781], [6.483, 4.87, 21.934], [8.236, 7.355, 23.693], [6.478, 2.15, 21.755], [2.985, 4.867, 21.941], [3.271, 7.892, 19.574], [8.234, 5.988, 22.22], [1.588, 6.016, 12.035], [4.734, 4.551, 23.756], [4.766, 6.288, 20.092], [2.983, 8.646, 23.33], [1.236, 0.912, 20.11], [1.312, 10.015, 18.436], [1.229, 2.104, 23.712], [4.682, 1.427, 19.898], [5.066, 8.796, 19.45], [8.238, 0.909, 20.128], [6.485, 7.4, 21.741], [5.785, 2.518, 15.561], [1.19, 6.164, 20.123], [2.414, 1.477, 17.784], [8.317, 8.599, 19.425], [10.226, 0.854, 17.952], [4.736, 7.354, 23.693], [8.266, 3.468, 19.851], [6.622, 2.083, 19.547], [2.983, 10.122, 21.946], [6.549, 6.455, 18.027], [6.206, 6.381, 14.585], [4.733, 5.986, 22.22], [0.711, 2.163, 16.738], [4.693, 0.707, 16.626], [0.032, 8.615, 17.732], [8.255, 6.13, 20.061], [3.081, 1.808, 12.591], [0.948, 1.726, 13.426], [0.75, 8.494, 14.934], [1.945, 8.571, 12.054], [8.544, 0.494, 15.158], [1.23, 0.796, 15.431], [7.877, 2.325, 16.049], [1.358, 4.214, 16.566], [6.216, 3.822, 18.525], [8.307, 6.354, 14.325], [8.355, 9.727, 17.35], [7.631, 4.618, 16.108], [6.366, 9.577, 15.296], [2.569, 4.231, 12.047], [4.813, 7.678, 15.897]]}, "structure_after_r2SCAN": {"cell_angstrom": [10.5, 10.5, 29.0], "elements": "O O Si O Si O Si O O O O Si O Si O O Si O O O O O O Si O O O O Si O O O Si Si Si O O Si O O Si O Si O O Si Si O O Si O Si Si O Si Si O O O O O O O O O O O Si O O Si Si Hf O O Hf O Hf Hf O O O O O O Hf O Hf O O O O O Hf Hf O Hf Hf O O Hf Hf O O Hf Hf Hf O O Hf O Hf O O O O O O Hf Hf O O O Hf O Hf O O O O O O O O O O O O Hf O O O Hf Hf Sr O O O Sm Sr O O O Sm O O Sm Sr O O Sm Sr", "tags": "111000110001001010101111110011110111101001001100010100001011100110110101222222112212222211212222122111211211212111222212121211211121111121121121111111111111111111", "positions_angstrom": [[7.23, 3.064, 10.528], [3.597, 5.664, 9.946], [1.167, 7.237, 11.323], [10.055, 2.446, 9.032], [4.059, 4.326, 6.082], [10.076, 6.903, 7.873], [4.913, 6.513, 10.512], [8.437, 1.718, 12.462], [9.13, 8.247, 5.995], [6.52, 6.773, 7.836], [8.006, 0.011, 5.927], [4.457, 0.635, 11.894], [5.602, 4.932, 6.016], [1.937, 6.441, 5.774], [1.495, 7.447, 9.754], [5.473, 0.71, 6.664], [8.072, 9.325, 14.328], [7.048, 4.171, 8.068], [7.791, 6.456, 12.157], [9.766, 10.467, 7.78], [8.849, 0.375, 10.251], [5.408, 7.863, 9.784], [3.813, 3.077, 9.808], [3.271, 1.513, 9.519], [8.622, 5.316, 9.964], [10.06, 7.337, 11.385], [3.003, 5.303, 5.236], [2.064, 6.485, 7.399], [8.928, 0.226, 11.892], [10.438, -0.044, 12.306], [1.556, 4.1, 9.343], [6.016, 5.344, 10.33], [3.913, 1.186, 6.508], [8.639, 6.724, 10.865], [7.255, 4.453, 9.71], [4.356, 9.636, 12.519], [0.341, 5.524, 14.904], [9.46, 9.825, 6.29], [6.707, 3.64, 13.088], [7.665, 1.368, 8.121], [1.809, 9.397, 6.031], [8.07, 7.854, 9.828], [6.841, 5.403, 7.013], [6.835, 9.361, 8.04], [7.967, 9.649, 12.702], [1.055, 4.114, 15.059], [6.793, 7.977, 8.895], [0.389, 10.054, 5.506], [3.007, 0.001, 5.798], [3.573, 8.22, 12.748], [3.948, 2.685, 5.789], [3.124, 4.393, 9.062], [1.074, 7.456, 8.234], [0.328, 6.162, 5.469], [9.141, 1.09, 8.796], [9.542, 6.713, 6.347], [4.212, 0.475, 10.273], [3.537, 4.511, 7.562], [5.915, 1.299, 12.052], [3.391, 7.916, 14.304], [2.253, 3.732, 14.044], [3.166, 1.264, 7.954], [1.465, 8.93, 7.594], [10.608, 2.728, 14.961], [4.364, 6.961, 11.982], [2.218, 7.992, 5.269], [0.728, 3.115, 11.602], [7.044, 2.466, 12.048], [8.254, 5.712, 6.233], [1.736, 1.471, 9.989], [6.946, 0.243, 7.17], [0.778, 2.798, 10.029], [10.435, 8.156, 23.234], [3.431, 1.659, 21.665], [8.68, 4.063, 23.661], [8.684, 0.249, 22.146], [10.429, 1.661, 21.662], [5.182, 0.249, 22.149], [5.235, 4.735, 18.224], [3.448, 8.76, 17.804], [3.432, 6.907, 21.649], [1.683, 9.301, 23.666], [3.442, 6.048, 18.067], [8.686, 9.305, 23.666], [10.433, 4.379, 21.846], [6.934, 8.158, 23.238], [6.932, 9.634, 21.856], [1.685, 5.494, 22.129], [4.796, 4.704, 16.312], [1.4, 2.875, 19.279], [5.18, 9.304, 23.671], [1.76, 8.228, 19.831], [10.438, 6.907, 21.646], [3.434, 2.912, 23.247], [6.932, 2.915, 23.242], [8.681, 1.619, 23.618], [3.256, 1.743, 19.547], [10.431, 2.913, 23.244], [10.434, 9.633, 21.85], [8.997, 7.992, 14.665], [6.168, 4.075, 15.046], [8.612, 4.384, 18.246], [5.184, 1.617, 23.622], [9.763, 2.695, 17.576], [7.056, 7.115, 19.617], [1.683, 0.248, 22.144], [10.214, 1.703, 19.506], [10.454, 5.415, 18.107], [1.683, 6.858, 23.604], [10.486, 7.025, 19.425], [1.683, 4.057, 23.662], [1.931, 4.626, 18.417], [3.757, 3.536, 18.872], [7.269, 0.711, 17.681], [6.933, 4.38, 21.841], [8.686, 6.865, 23.6], [6.928, 1.66, 21.662], [3.435, 4.377, 21.848], [3.696, 7.42, 19.506], [8.684, 5.498, 22.127], [1.592, 5.875, 12.005], [5.184, 4.061, 23.662], [5.209, 5.806, 20.013], [3.433, 8.156, 23.236], [1.685, 0.417, 20.017], [1.736, 9.543, 18.342], [1.679, 1.614, 23.619], [5.122, 0.941, 19.816], [5.504, 8.302, 19.351], [8.681, 0.433, 20.024], [6.935, 6.91, 21.648], [6.13, 2.096, 15.424], [1.638, 5.706, 20.049], [2.833, 1.01, 17.682], [8.75, 8.113, 19.325], [10.65, 0.403, 17.86], [5.186, 6.864, 23.6], [8.69, 3.0, 19.774], [7.052, 1.597, 19.45], [3.433, 9.632, 21.853], [6.985, 5.957, 17.95], [6.467, 5.992, 14.594], [5.183, 5.496, 22.127], [1.13, 1.708, 16.653], [5.09, 0.273, 16.498], [0.441, 8.167, 17.612], [8.688, 5.65, 19.977], [3.332, 1.642, 12.471], [1.186, 1.4, 13.276], [0.988, 8.116, 14.956], [2.038, 8.384, 12.131], [8.994, -0.01, 15.028], [1.561, 0.373, 15.312], [8.281, 1.885, 15.902], [1.736, 3.774, 16.545], [6.644, 3.328, 18.421], [8.579, 5.89, 14.094], [8.736, 9.28, 17.268], [7.977, 4.199, 15.977], [6.707, 9.201, 15.231], [2.826, 4.157, 12.04], [5.064, 7.277, 15.876]]}, "notes_on_the_results": {"known_limit": "Where our DFT code holds a lanthanide's 4f shell in the core, it uses pslibrary's PAW files with an added f projector. That projector was set by agreement with VASP, so a repeat in VASP isn't wholly independent. "}, "run_times": ["melt and quench of 2 cells with the learned potential PET-MAD, 64 runs (162 atoms): 2,085 to 5,682 s each on 4 vCPUs (AMD EPYC, Intel Xeon).", "r²SCAN relaxation in our DFT code, 128 runs (162 atoms): 158 to 825 s each on 16 vCPUs (AMD EPYC, Intel Xeon).", "HSE06 single point in our DFT code, 4 runs (162 atoms): 717 to 1,024 s each on 16 vCPUs (Intel Xeon)."]}